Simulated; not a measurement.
{"formula": "Ti6P2O", "space_group": "C2/m", "property": "relaxed structure and formation energy", "method": {"name": "r²SCAN", "program": "dft", "known_error": "On compounds other than oxides and halides in our tests, it missed measured formation enthalpies by 0.06 eV per atom and volumes by 1.6% on average. Its competing phases and elements may have used one too. Put on one zero, their energies agreed within 0.13 meV per atom in nine of ten, but about one magnetic run in fifty ended in another state."}, "notes": ["A learned potential took the relaxation's first steps, and DFT finished it. No distortion of lower symmetry was looked for, except any that an order of spins or orbitals brings, so the crystal may be unstable against one.", "The hull is built from a list of measured and predicted phases of these elements, in the same method. Most of those were relaxed by a learned potential and then loosely by DFT, which in a few left the potential's cell as it was.", "In our tests the cohesive energies of 22 transition metals missed by 0.4 eV per atom on average, and a compound carries its elements' errors in proportion.", "The states at the Fermi level are averaged over about 0.1 eV.", "A label such as Ti1 counts that element's sites, in the structure's order.", "The formation energy is relative to ω-Ti (lower in r²SCAN than its usual form), black P (measured enthalpies usually start from red P or else from white P, which lies higher) and O₂ molecules.", "Our list of phases has no other structure of this formula, so none was compared.", "The relaxed crystal is itself among the listed phases, one from the Materials Project."], "structure": {"cell": {"a": 9.836, "b": 3.282, "c": 7.684, "beta": 91.19}, "sites": [["Ti", "4i", 0.0554, 0, 0.7404], ["Ti", "4i", 0.3602, 0, 0.5562], ["Ti", "4i", 0.3626, 0, 0.9527], ["P", "4i", 0.2495, 0, 0.2512], ["O", "2a", 0, 0, 0]], "relaxed_in": "r²SCAN", "before_relaxation": {"source": "a calculated one from the Materials Project", "space_group": "C2/m", "cell": {"a": 9.84, "b": 3.283, "c": 7.696, "beta": 91.22}, "sites": [["Ti", "4i", 0.0555, 0, 0.74], ["Ti", "4i", 0.3606, 0, 0.556], ["Ti", "4i", 0.3624, 0, 0.9529], ["P", "4i", 0.249, 0, 0.2512], ["O", "2a", 0, 0, 0]]}}, "values": {"formation_energy_eV_per_atom": -1.422, "energy_above_hull_meV_per_atom": 17, "cohesive_energy_eV_per_atom": 5.61, "band_gap_eV": 0.0, "states_at_fermi_level_per_eV_per_atom": 0.57, "unenhanced_sommerfeld_coefficient_mJ_per_K2_per_mol_of_atoms": 1.34, "density_g_per_cm3": 4.89, "volume_Å3_per_atom": 13.78, "magnetic_order": "none", "dimensions_of_bonding": 3, "is_polar": false, "nearest_neighbours_Å": {"Ti–O": 2.08, "Ti–P": 2.47}, "neighbours": {"Ti1": "1 O at 2.08 Å, 3 P (2 at 2.52 and 1 at 3.00 Å) and 12 Ti at 2.88 to 3.40 Å", "Ti2": "3 P (2 at 2.47 and 1 at 2.56 Å) and 11 Ti at 2.84 to 3.34 Å", "Ti3": "2 O at 2.15 Å (99° apart), 3 P (2 at 2.51 and 1 at 2.57 Å) and 11 Ti at 2.78 to 3.40 Å", "P": "9 Ti (8 at 2.47 to 2.57 and 1 at 3.00 Å)", "O": "6 Ti (2 at 2.08 and 4 at 2.15 Å) [OTi₆ octahedron, angles 81 to 99°]"}, "lowest_mixture_of_other_formulas": [{"formula": "Ti2P", "space_group": "Pnma", "share_of_atoms": 0.667, "formation_energy_eV_per_atom": -1.165, "structure_is_from": "OQMD"}, {"formula": "Ti2O", "space_group": "Pnnm", "share_of_atoms": 0.333, "formation_energy_eV_per_atom": -1.986, "structure_is_by_analogy": true}], "energy_above_that_mixture_meV_per_atom": 17}, "notes_on_the_results": {"notes": ["Through its 3 P and 1 O, Ti1 shares edges with 6 Ti, and corners with 17 Ti (Ti–P/O–Ti 62 to 180°). Through its 3 P, Ti2 shares edges with 4 Ti, and corners with 16 Ti (Ti–P–Ti 62 to 139°). Through its 3 P and 2 O, Ti3 shares edges with 11 Ti, and corners with 12 Ti (Ti–O/P–Ti 118 to 180°).", "No lower state came from starting with parallel or opposed spins."]}, "run_times": {"relaxation_and_ground_state": ["The learned potential PET-MAD, first guess at the structure, which DFT may not use (9 atoms): 13 s on 4 vCPUs (AMD EPYC).", "r²SCAN single point, 3 runs (9 atoms): from 14 s (288 k-points, light settings) to 17 s (80 k-points, spin-polarised) on 4 vCPUs (AMD EPYC), summing to 45 s.", "r²SCAN single point, 9 runs: from 9 s (9 atoms, 288 k-points, spin-polarised, light settings) to 30 s (18 atoms, 162 k-points, spin-polarised, light settings) on 16 vCPUs (AMD EPYC), summing to 2.5 min.", "r²SCAN relaxation (9 atoms, 288 k-points, 6 steps): 13 s on 16 vCPUs (AMD EPYC).", "r²SCAN single point with band energies (9 atoms, 400 k-points, bands at 501 k-points): 16 s on 16 vCPUs (AMD EPYC).", "Together these used 51 vCPU-minutes."]}}